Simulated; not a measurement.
{"reaction": "[In(H₂O)₆]³⁺ + C₄H₂O₄²⁻ ⇌ [In(C₄H₃O₄)(OH)(H₂O)₄]⁺ + H₂O", "what": "Binding of C₄H₂O₄²⁻, to give In(III) with 1 × maleate, at a net charge of +1", "ligand": {"name": "maleate", "as_a_neutral_molecule": "C₄H₄O₄", "SMILES_without_its_movable_protons,_and_with_its_donors_numbered": "[O-:1]C(=[O:2])/C=C\\C([O-:3])=[O:4]"}, "about": "An equilibrium in water at 25 °C and infinite dilution, of the sort that decides what wet etches, cleans and polishes dissolve and keep in solution. A complex here has one central atom, and is given in its lowest form found, with whatever number of bound waters that has. Ions and ligands are crossed to fill series, so many of these species would really precipitate, polymerise or react further, or form too slowly to be seen, and none of that is considered.", "series": ["Binding of C₄H₂O₄²⁻, to give M(III) with 1 × maleate, at a net charge of +1", "Binding of L, with a charge of −2, to give In(III) with 1 × L, at a net charge of +1", "Binding of C₄H₂O₄²⁻, to give In(III) with n × maleate, at a net charge of +3 − 2n"], "method": {"solvent": "There are two models of the water, both inside a continuum. The fuller one gives each solute 12 explicit outer waters, beyond any that are bound to its centre. The other has no outer waters. The continuum has no hydrogen bonds, and hydrates small or highly charged ions too weakly, so without outer waters a reaction that neutralises charge is often too favourable by many powers of ten.", "structures": "The learned potential OrbMol-v2, with a cheap continuum and corrections from DFT, searched the number of bound waters, the donors, the protons' places, the shape and the conformation. The lowest forms were then relaxed in B3LYP-D4 by PySCF, in C-PCM water with SMD's radii, with def2-SVP on H to F, def2-TZVP on heavier atoms (less the main groups' f functions), and diffuse functions on N, chalcogens and halogens. They were ranked by their free energy in ωB97M-V, the main method, less 8 kJ/mol for each bound water, which is our estimate of its gain from outer waters. The lowest was given outer waters, as were any close second and any likely form with one or two more bound waters, which may last only among outer ones. The lowest of those was then taken, by that method and the potential's vibrations, or by DFT's own where those were in doubt. It's used in every method. The model with no outer waters uses the form from which that cluster was begun, which needn't be its own lowest. Except under its clusters, a species is described below as it is with no outer waters.", "outer_waters": "The learned potential searched about 250 arrangements of the outer waters on that form, and B3LYP-D4 relaxed the whole of the likeliest cluster in which the solute keeps its protons and ligands. Its vibrations are from one-sided differences of DFT's forces, less the potential's estimate of their anharmonic error. A solute X has the chemical potential of X(H₂O)₁₂, less that of (H₂O)₁₂ at a twelfth of the liquid's concentration. One minimum so stands for the liquid's many arrangements. Bound waters may come off as it relaxes, which leaves more than 12 outer ones, and those further ones are subtracted at water's own chemical potential. The solute's conformation isn't searched again among the waters, so it may keep an inner hydrogen bond that they would really open. A free ligand, or an ion with only water's ligands, usually has the mean of two or three independent searches. Any CCSD(T) value with outer waters is ωB97M-V's, plus what CCSD(T) changes in the reaction without them, in which each proton is for this counted as H₃O⁺ less H₂O. There is none if a species has another form among the waters.", "free_energies": "All methods share the terms for nuclear motion: a rigid rotor with B3LYP-D4's unscaled harmonic vibrations, from differences of its forces, with Grimme's free-rotor entropy for modes under about 100 cm⁻¹. Small imaginary wavenumbers, which waters' nearly free turns often give, count as real. The terms include the spin's multiplicity and the symmetry number, which for a complex and its clusters is that of its donors on the nearest ideal polyhedron, halved if it's chiral and its ligand isn't. A linear complex has the whole molecule's, if that is larger. Other forms, conformers and orbital degeneracy aren't counted. Solutes are at 1 mol/L, and water is the pure liquid.", "energies": "Final energies are single points by PySCF, in the def2-TZVPD basis with density fitting, in SMD's continuum of water at 25 °C, with SMD18's radii for Br and I and at least 2 Å for each metal. Elements past Kr have def2's scalar-relativistic core potentials, and there is no other relativity, no spin–orbit coupling and no counterpoise correction. The second continuum is C-PCM, with 1.2 times the van der Waals radii (1.32 Å for H, and at least 2.4 Å for metals) and no surface tensions. The values in a vacuum are on the same structures. There most ions with two or more negative charges don't bind their last electrons, which only the basis holds in. CCSD(T) is a composite estimate of its basis limit in a vacuum, with ωB97M-V's solvation energy added: Hartree–Fock in quadruple zeta, MP2's correlation extrapolated from triple and quadruple zeta (both by PySCF), and Psi4's DLPNO-CCSD(T) less its local MP2 in triple zeta, with its normal cut-offs, but for a tight one on pairs and looser ones on triples. The bases are jun-cc-pV(n+d)Z for H, B to F and Al to Cl, cc-pwCVnZ for the d block, and aug-cc-pwCVnZ less its highest diffuse shell for the heavier p block, with core potentials from Cu on. The d block's outer cores and the heavier p block's d shells are correlated, and other cores are frozen. On 14 small reactions of ours, the local approximation was 0.014 eV (0.6% of their mean size) from canonical CCSD(T) on average, and at most 0.04 eV (3%), and bound every complex a little too weakly.", "water": "With outer waters, a water molecule's chemical potential is the step from (H₂O)₁₂ to (H₂O)₁₃, by the means of about 16 searches of each. Without them, it's that of one molecule in the continuum, at 55.34 mol/L.", "properties": "Charges, spins and Wiberg's bond orders are of ωB97M-V's orbitals in SMD, in intrinsic atomic orbitals that are built on the free atoms' Hartree–Fock orbitals. The frontier levels are that calculation's too, where the lowest empty one is often a diffuse state, and the dipole is about the centre of mass.", "tests": "Of 464 species that were searched again with twice the starts, 13 came out over 14 kJ/mol lower with outer waters, which is 2.5 powers of ten in a constant, and 13 as much higher. The largest fall was 25 kJ/mol. Of 925 searches of outer waters on ions that had several, 1 ended over 25 kJ/mol above their middle one, or the lower of two. Such a stray is left out, but wouldn't be noticed in a complex with a ligand, which nearly always has only one. In 189 reactions with no outer waters, ωB97M-V/def2-QZVPPD was 2.9 kJ/mol from the main method on average (4.2% of their free energies' mean size). In 189 reactions with no outer waters, ωB97M-V by Psi4 was 0.9 kJ/mol from the main method on average (1.3% of their free energies' mean size).", "runs": "The runs below include those on rival forms, whose warnings needn't apply to the forms that are used."}, "results": [{"model": "with 12 outer waters", "equation": "[In(H₂O)₆]³⁺ + C₄H₂O₄²⁻ ⇌ [In(C₄H₃O₄)(OH)(H₂O)₄]⁺ + H₂O", "known_error": "Against 553 binding constants that were measured, or follow from measured constants, ωB97M-V's values with 12 outer waters were 2.5 powers of ten off on average (50% of their mean size), with a mean error of +1.8. The other methods' average misses were: PBE0-D3(BJ) 3.3, r²SCAN-D4 2.9, CCSD(T) 2.5 (on 131). Between like-charged cases that differ only in the ion or the ligand, the 2741 changes were off by 67% of their measured mean size, and 92% of the 1754 of a power of ten or more had the right sign. Within one oxidation state, the 2708 changes were off by 67% of their measured mean size, and 92% of the 1736 of a power of ten or more had the right sign. The check of ωB97M-V, whose marks were 2 powers of ten, 50% and 85%, was missed. For the 172 with a ligand that we class, like this one, as binding by two donors, the mean error was +2.3, with a standard deviation of 1.8. For the 22 with this case's charges, the mean error was +1.6, with a standard deviation of 1.7. For the 17 with this ion, the mean error was +0.4, with a standard deviation of 2.4. For the 2 with this ligand, the mean error was +2.3.", "scatter": "Independent searches of one solute's outer waters scatter by about 6 kJ/mol, which here is a standard deviation of about 1.4 in the value.", "log₁₀ K of binding": {"ωB97M-V": 5.8, "PBE0-D3(BJ)": 5.8, "r²SCAN-D4": 6.0, "CCSD(T)": 7.1}, "agreement": "The 4 methods agree in sign, and span 1.3, or 22% of ωB97M-V's value. They share the structures and the model of the water, whose errors aren't in that spread."}, {"model": "with no outer waters", "equation": "[In(H₂O)₆]³⁺ + C₄H₂O₄²⁻ ⇌ [In(C₄H₃O₄)(OH)(H₂O)₄]⁺ + H₂O", "known_error": "Against 553 binding constants that were measured, or follow from measured constants, ωB97M-V's values with no outer waters were 9.3 powers of ten off on average (185% of their mean size), with a mean error of +9.3. The other methods' average misses were: PBE0-D3(BJ) 10.0, r²SCAN-D4 10.1, LC-ωPBE-D3(BJ) 10.4, CCSD(T) 9.1 (on 188). Between like-charged cases that differ only in the ion or the ligand, the 2741 changes were off by 121% of their measured mean size, and 93% of the 1754 of a power of ten or more had the right sign. Within one oxidation state, the 2708 changes were off by 120% of their measured mean size, and 93% of the 1736 of a power of ten or more had the right sign. The check of ωB97M-V, whose marks were 2 powers of ten, 50% and 85%, was missed. For the 172 with a ligand that we class, like this one, as binding by two donors, the mean error was +9.8, with a standard deviation of 4.6. For the 22 with this case's charges, the mean error was +14.4, with a standard deviation of 6.3. For the 17 with this ion, the mean error was +11.2, with a standard deviation of 5.1. For the 2 with this ligand, the mean error was +9.7.", "log₁₀ K of binding": {"ωB97M-V": 17.0, "PBE0-D3(BJ)": 17.4, "r²SCAN-D4": 18.3, "LC-ωPBE-D3(BJ)": 16.0, "CCSD(T)": 18.3}, "agreement": "The 5 methods agree in sign, and span 2.3, or 14% of ωB97M-V's value. They share the structures and the model of the water, whose errors aren't in that spread.", "in_another_continuum": {"ωB97M-V in C-PCM": 33.9}}], "free_energy's_parts_kJ_per_mol": {"ωB97M-V energy in a vacuum": -2609.9, "ωB97M-V SMD solvation": 2485.1, "B3LYP-D4 nuclear motion, with spin and symmetry": 27.7, "total with no outer waters": -97.1, "ωB97M-V change to the model with outer waters": 63.8, "total with 12 outer waters": -33.3}, "species": [{"species": "[In(H₂O)₆]³⁺", "spin": "singlet", "coordination_number": 6, "shape": "octahedral", "bonds_to_the_centre": [{"donor": "H₂O", "B3LYP-D4_lengths_Å": [2.191, 2.192, 2.193, 2.193, 2.197, 2.199], "ωB97M-V_bond_orders": [0.33, 0.33, 0.33, 0.33, 0.33, 0.33]}], "ωB97M-V_charges_e": {"In": 1.79, "H₂O, on average": 0.2}, "most_positive_proton": {"on": "O", "ωB97M-V_charge_e": 0.451, "B3LYP-D4_bond_length_Å": 0.974}, "ωB97M-V_levels_eV": {"highest filled": -13.05, "lowest empty": -0.287}, "ωB97M-V_dipole_D": 6.04, "ωB97M-V_SMD_solvation_energy_kJ_per_mol": -1974.4, "CCSD_T1_diagnostic": 0.0109, "B3LYP-D4_zero_point_energy_kJ_per_mol": 389.9, "symmetry_number": 24, "searched": {"relaxations by the learned potential": 264, "constitutions ranked by DFT": 9, "forms that DFT began to relax": 6}, "other_forms": [{"form": "[In(H₂O)₇]³⁺", "spin": "singlet", "shape": "capped trigonal prismatic", "donors": {"H₂O": 7}, "free_energy_above_it_with_no_outer_waters_kJ_per_mol": {"ωB97M-V": 15.3, "PBE0-D3(BJ)": 21.7, "r²SCAN-D4": 11.4, "LC-ωPBE-D3(BJ)": 23.9}}, {"form": "[In(H₂O)₈]³⁺", "spin": "singlet", "shape": "square antiprismatic", "donors": {"H₂O": 8}, "free_energy_above_it_with_no_outer_waters_kJ_per_mol": {"ωB97M-V": 23.5, "PBE0-D3(BJ)": 35.5, "r²SCAN-D4": 18.6, "LC-ωPBE-D3(BJ)": 40.1}}], "forms_compared_with_outer_waters": {"about": "Each is from its own search, and as DFT left it. Their free energies are by ωB97M-V and the learned potential's vibrations, and are unsure by about 10 kJ/mol. ", "forms": [{"form": "[In(H₂O)₆]³⁺", "spin": "singlet", "shape": "octahedral", "donors": {"H₂O": 6}, "free_energy_kJ_per_mol": 0}, {"form": "[In(H₂O)₈]³⁺", "spin": "singlet", "shape": "dodecahedral", "donors": {"H₂O": 8}}]}, "its_clusters_with_outer_waters": [{"hydrogen_bonds_given_to_the_outer_waters": 12, "hydrogen_bonds_taken_from_them": 3, "ωB97M-V_charge_on_them_e": 0.91, "B3LYP-D4_bonds_to_the_centre_Å": {"H₂O": [2.196, 2.199, 2.2, 2.203, 2.204, 2.215]}, "ωB97M-V_chemical_potential_less_that_with_no_outer_waters_kJ_per_mol": -68.6}, {"hydrogen_bonds_given_to_the_outer_waters": 12, "hydrogen_bonds_taken_from_them": 2, "ωB97M-V_charge_on_them_e": 0.98, "B3LYP-D4_bonds_to_the_centre_Å": {"H₂O": [2.168, 2.185, 2.198, 2.198, 2.219, 2.233]}, "ωB97M-V_chemical_potential_less_that_with_no_outer_waters_kJ_per_mol": -74.7}]}, {"species": "C₄H₂O₄²⁻", "spin": "singlet", "ωB97M-V_most_negative_donor's_charge_e": -0.79, "ωB97M-V_levels_eV": {"highest filled": -9.112, "lowest empty": 1.179}, "ωB97M-V_dipole_D": 7.71, "ωB97M-V_SMD_solvation_energy_kJ_per_mol": -893.0, "CCSD_T1_diagnostic": 0.019, "B3LYP-D4_zero_point_energy_kJ_per_mol": 148.7, "symmetry_number": 1, "searched": {"relaxations by the learned potential": 176, "constitutions ranked by DFT": 1, "forms that DFT began to relax": 2}, "its_clusters_with_outer_waters": [{"hydrogen_bonds_given_to_the_outer_waters": 0, "hydrogen_bonds_taken_from_them": 9, "ωB97M-V_charge_on_them_e": -0.61, "ωB97M-V_chemical_potential_less_that_with_no_outer_waters_kJ_per_mol": -40.2}, {"hydrogen_bonds_given_to_the_outer_waters": 0, "hydrogen_bonds_taken_from_them": 8, "ωB97M-V_charge_on_them_e": -0.58, "ωB97M-V_chemical_potential_less_that_with_no_outer_waters_kJ_per_mol": -35.7}, {"hydrogen_bonds_given_to_the_outer_waters": 0, "hydrogen_bonds_taken_from_them": 9, "ωB97M-V_charge_on_them_e": -0.61, "ωB97M-V_chemical_potential_less_that_with_no_outer_waters_kJ_per_mol": -31.8}]}, {"species": "[In(C₄H₃O₄)(OH)(H₂O)₄]⁺", "spin": "singlet", "coordination_number": 6, "shape": "octahedral", "opposite_each_other": ["H₂O and H₂O", "H₂O and H₂O", "OH and carboxyl O of C₄H₃O₄"], "bonds_to_the_centre": [{"donor": "carboxyl O of C₄H₃O₄", "B3LYP-D4_lengths_Å": [2.165], "ωB97M-V_bond_orders": [0.37]}, {"donor": "OH", "B3LYP-D4_lengths_Å": [2.047], "ωB97M-V_bond_orders": [0.61]}, {"donor": "H₂O", "B3LYP-D4_lengths_Å": [2.237, 2.26, 2.276, 2.281], "ωB97M-V_bond_orders": [0.3, 0.27, 0.28, 0.27]}], "ωB97M-V_charges_e": {"In": 1.62, "C₄H₃O₄": -0.55, "H₂O, on average": 0.13, "OH": -0.6}, "the_ligands'_movable_protons_are_on": {"carboxyl O": 1}, "most_positive_proton": {"on": "O", "ωB97M-V_charge_e": 0.44, "B3LYP-D4_bond_length_Å": 0.973}, "ωB97M-V_levels_eV": {"highest filled": -10.456, "lowest empty": -0.086}, "ωB97M-V_dipole_D": 9.79, "ωB97M-V_SMD_solvation_energy_kJ_per_mol": -351.5, "CCSD_T1_diagnostic": 0.015, "B3LYP-D4_zero_point_energy_kJ_per_mol": 482.7, "symmetry_number": 4, "searched": {"relaxations by the learned potential": 220, "constitutions ranked by DFT": 32, "forms that DFT began to relax": 9}, "other_forms": [{"form": "[In(C₄H₃O₄)(OH)(H₂O)₅]⁺", "spin": "singlet", "shape": "pentagonal bipyramidal", "donors": {"carboxyl O of C₄H₃O₄": 1, "H₂O": 5, "OH": 1}, "the_ligands'_movable_protons_are_on": {"carboxyl O": 1}, "free_energy_above_it_with_no_outer_waters_kJ_per_mol": {"ωB97M-V": 14.0, "PBE0-D3(BJ)": 19.1, "r²SCAN-D4": 11.2, "LC-ωPBE-D3(BJ)": 20.0}}, {"form": "[In(C₄H₃O₄)(OH)(H₂O)₃]⁺", "spin": "singlet", "shape": "octahedral", "donors": {"carboxyl O of C₄H₃O₄": 2, "H₂O": 3, "OH": 1}, "the_ligands'_movable_protons_are_on": {"carboxyl O": 1}, "free_energy_above_it_with_no_outer_waters_kJ_per_mol": {"ωB97M-V": -0.8, "PBE0-D3(BJ)": 2.0, "r²SCAN-D4": 4.1, "LC-ωPBE-D3(BJ)": -3.1}}], "B3LYP-D4_harmonic_wavenumbers_cm⁻¹": "8i 25 51 56 72 81 92 95 103 109 114 121 124 149 169 179 217 229 260 271 282 305 320 331 371 395 420 450 478 510 528 541 585 603 614 629 638 654 713 787 795 816 847 861 878 923 996 1020 1171 1212 1315 1395 1444 1561 1574 1580 1607 1618 1712 1714 3141 3186 3202 3461 3629 3689 3732 3776 3779 3783 3795 3808", "B3LYP-D4_atoms_Å": "In 0.000 0.000 0.000; O -3.504 0.907 -0.905; C -4.218 0.219 -1.626; O -4.871 0.739 -2.663; C -4.508 -1.228 -1.480; C -3.728 -2.158 -0.905; C -2.388 -1.954 -0.267; O -1.543 -1.226 -0.897; O -2.180 -2.515 0.828; H -5.463 -1.540 -1.910; H -4.106 -3.184 -0.845; O 1.375 -1.072 -1.439; O 1.505 1.163 0.757; O -1.743 0.835 1.203; O 0.232 -1.663 1.478; O -0.703 1.399 -1.659; H -2.513 0.895 0.589; H 0.937 -1.413 -2.237; H 1.346 2.090 0.523; H -1.678 1.471 -1.617; H 0.351 -1.367 2.396; H 2.119 -0.530 -1.754; H -0.366 2.307 -1.570; H -0.656 -2.125 1.428; H -1.586 1.734 1.534; H -4.679 1.695 -2.732", "forms_compared_with_outer_waters": {"about": "Each is from its own search, and as DFT left it. Their free energies are by ωB97M-V and the learned potential's vibrations, and are unsure by about 10 kJ/mol. ", "forms": [{"form": "[In(C₄H₃O₄)(OH)(H₂O)₄]⁺", "spin": "singlet", "shape": "octahedral", "donors": {"carboxyl O of C₄H₃O₄": 1, "H₂O": 4, "OH": 1}, "the_ligands'_movable_protons_are_on": {"carboxyl O": 1}, "free_energy_kJ_per_mol": 0}, {"form": "[In(C₄H₃O₄)(OH)(H₂O)₅]⁺", "spin": "singlet", "shape": "pentagonal bipyramidal", "donors": {"carboxyl O of C₄H₃O₄": 1, "H₂O": 5, "OH": 1}, "the_ligands'_movable_protons_are_on": {"carboxyl O": 1}, "free_energy_kJ_per_mol": 26}]}, "its_clusters_with_outer_waters": [{"hydrogen_bonds_given_to_the_outer_waters": 8, "hydrogen_bonds_taken_from_them": 5, "ωB97M-V_charge_on_them_e": 0.37, "B3LYP-D4_bonds_to_the_centre_Å": {"carboxyl O of C₄H₃O₄": [2.168], "OH": [2.102], "H₂O": [2.198, 2.226, 2.233, 2.244]}, "ωB97M-V_chemical_potential_less_that_with_no_outer_waters_kJ_per_mol": -52.7}], "the_first_cluster's_B3LYP-D4_atoms_Å": "In 0.000 0.000 0.000; O -3.630 0.438 -1.880; C -3.391 -0.606 -2.491; O -2.722 -0.649 -3.615; C -3.931 -1.932 -2.051; C -3.372 -2.709 -1.113; C -2.115 -2.333 -0.405; O -1.521 -1.291 -0.847; O -1.724 -3.022 0.568; H -4.857 -2.238 -2.550; H -3.841 -3.650 -0.820; O 1.331 -0.672 -1.663; O 1.525 1.333 0.562; O -1.349 0.879 1.537; O 0.547 -1.757 1.202; O -0.971 1.387 -1.473; H -2.313 0.762 1.319; H 0.824 -1.119 -2.413; H 1.091 2.117 0.946; H -1.939 1.286 -1.567; H 0.680 -1.584 2.190; H 1.773 0.106 -2.051; H -0.760 2.352 -1.411; H -0.234 -2.368 1.110; H -1.166 1.853 1.560; H -2.391 0.280 -3.932; O -3.899 0.362 0.889; H -4.591 0.986 1.157; H -3.915 0.348 -0.096; O 1.141 -0.386 -5.636; H 0.605 -0.295 -6.438; H 1.079 0.490 -5.185; O -0.415 3.410 1.403; H -0.567 4.171 1.982; H -0.341 3.764 0.489; O 0.010 3.890 -1.282; H 0.893 3.556 -1.564; H -0.226 4.601 -1.897; O -1.856 1.568 -4.555; H -0.900 1.733 -4.358; H -2.329 2.329 -4.184; O 2.729 0.669 2.884; H 2.320 0.909 2.006; H 2.847 1.512 3.346; O -1.589 -0.521 4.556; H -1.723 0.432 4.446; H -2.179 -0.937 3.879; O 2.191 2.256 -1.820; H 3.126 2.499 -1.887; H 2.044 1.921 -0.882; O 0.020 -1.841 -3.620; H -0.913 -1.571 -3.560; H 0.371 -1.375 -4.421; O 0.953 -1.236 3.733; H 0.088 -0.891 4.063; H 1.543 -0.458 3.584; O -3.231 -1.731 2.693; H -3.540 -1.048 2.061; H -2.691 -2.326 2.140; O 0.845 1.973 -4.231; H 1.300 2.027 -3.358; H 1.129 2.762 -4.718"}], "run_times": ["a search by a learned potential (OrbMol-v2, with a cheap continuum), with single points by B3LYP-D4 in C-PCM water in PySCF, 3 runs (3 to 25 atoms): 18 to 179 s each on 8 vCPUs (AMD EPYC).", "relaxation of the likeliest forms by B3LYP-D4 in C-PCM water, in PySCF, 2 runs (19 to 25 atoms): 99 to 591 s each on 8 vCPUs (AMD EPYC, Intel Xeon).", "a search by a learned potential (OrbMol-v2, with a cheap continuum), with single points and forces by B3LYP-D4 in C-PCM water in PySCF (25 atoms): 411 s on 8 vCPUs (AMD EPYC).", "relaxation of the likeliest forms by B3LYP-D4 in C-PCM water, in PySCF, 2 runs (3 to 10 atoms): 17 to 430 s each on 4 vCPUs (AMD EPYC).", "vibrations by B3LYP-D4 in C-PCM water, in PySCF, 2 runs (3 to 10 atoms): 5 to 171 s each on 4 vCPUs (AMD EPYC, Intel Xeon).", "def2-TZVPD single points in PySCF, in four functionals in SMD water, and in ωB97M-V also in C-PCM and a vacuum, 7 runs (3 to 25 atoms): 11 to 1,107 s each on 4 vCPUs (AMD EPYC, Intel Xeon).", "vibrations by B3LYP-D4 in C-PCM water, in PySCF, 6 runs (19 to 29 atoms): 238 to 1,191 s each on 16 vCPUs (AMD EPYC, Intel Xeon).", "a search of outer waters by a learned potential (OrbMol-v2, with a cheap continuum), 9 runs (46 to 65 atoms): 555 to 1,380 s each on 32 vCPUs (AMD EPYC, Intel Xeon).", "relaxation with outer waters by B3LYP-D4 in C-PCM water, in PySCF, 7 runs (46 to 61 atoms): 665 to 1,228 s each on 16 vCPUs (AMD EPYC, Intel Xeon).", "def2-TZVPD single points in PySCF, in three functionals in SMD water, 5 runs (46 to 55 atoms): 734 to 1,727 s each on 16 vCPUs (AMD EPYC, Intel Xeon).", "def2-TZVPD single points in PySCF, in three functionals in SMD water, 4 runs (61 to 65 atoms): 846 to 1,244 s each on 32 vCPUs (AMD EPYC, Intel Xeon).", "vibrations with outer waters by B3LYP-D4 in C-PCM water, in PySCF, 10 runs (46 to 62 atoms): 1,533 to 5,084 s each on 32 vCPUs (AMD EPYC, Intel Xeon).", "a search by a learned potential (OrbMol-v2, with a cheap continuum), with single points and forces by B3LYP-D4 in C-PCM water in PySCF (29 atoms): 991 s on 16 vCPUs (AMD EPYC).", "relaxation of the likeliest forms by B3LYP-D4 in C-PCM water, in PySCF (29 atoms): 855 s on 16 vCPUs (AMD EPYC).", "def2-TZVPD single points in PySCF, in four functionals in SMD water, and in ωB97M-V also in C-PCM and a vacuum, 3 runs (26 to 29 atoms): 707 to 1,105 s each on 8 vCPUs (AMD EPYC).", "relaxation with outer waters by B3LYP-D4 in C-PCM water, in PySCF, 2 runs (62 to 65 atoms): 580 to 969 s each on 32 vCPUs (AMD EPYC)."]}